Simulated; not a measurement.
{"formula": "Ag2MnSnTe4", "space_group": "Pmn2_1", "property": "Mössbauer parameters", "of": {"nucleus": "119Sn"}, "method": {"name": "r²SCAN+rVV10", "program": "dft", "known_error": "In our tests its isomer shifts missed 27 measured ones by 0.12 mm/s on average, and its splittings were typically a quarter off, and too large for tin(II)."}, "notes": ["The parameters are for atoms at rest. Velocities are for the γ ray of 23.87 keV. The splitting has the sign of eQVzz, for the excited level's tabulated quadrupole moment Q of −132 mb (Stone, IAEA, INDC(NDS)-0833, 2021).", "The hyperfine field rests on the calculated magnetic order, leaves out its orbital and dipolar parts, and isn't given as a value. At Sb in Pd₂MnSb it was 15% too large (Phys. Rev. C 13, OSTI 7362589).", "The isomer shift is against CaSnO₃ or SnO₂, from the density at the nucleus by a straight line that is fitted to the measured shifts of 27 sites. How well it ranks similar crystals hasn't been tested.", "Spin–orbit coupling is left out, which can move the gradients at and beside Sn and Te. In our tests it moved some heavy elements' by next to nothing, and Bi's in Bi₂Se₃ by over half.", "The gradients are those of the magnetic state, whose order, uneven filling of the orbitals or slight distortion can give a site a gradient or an asymmetry that the structure's symmetry forbids.", "The remaining notes are on the crystal's structure and ground state.", "Without a U, the gap in r²SCAN+rVV10 of a compound with moments on an open d shell can be several times too narrow.", "With spin–orbit coupling a gap in r²SCAN+rVV10 is usually too narrow, so it needn't be nearer the real one than the gap without.", "r²SCAN+rVV10 can choose the wrong magnetic order, or give one to a crystal that really has none."], "caution": "The crystal's structure or ground state is in some doubt; see the notes after the results.", "structure": {"cell": {"a": 8.891, "b": 7.829, "c": 7.433}, "sites": [["Ag", "4b", 0.2525, 0.1755, 0], ["Mn", "2a", 0, 0.6579, 0.0173], ["Sn", "2a", 0, 0.3374, 0.5131], ["Te", "2a", 0, 0.3332, 0.1393], ["Te", "2a", 0, 0.665, 0.6508], ["Te", "4b", 0.2535, 0.1602, 0.63]], "relaxed_in": "r²SCAN+rVV10", "starting_structure": "a guess, made by putting other elements into a known structure and scaling its cell"}, "values": {"sites": {"Sn": {"isomer_shift_mm_per_s": 1.93, "quadrupole_splitting_mm_per_s": -0.14, "Vzz_1e21_V_per_m2": 1.58, "asymmetry": 0.71, "Vzz_axis": "at 74° to its shortest bond (to Te)", "contact_hyperfine_field_T": null}}}, "ground_state": {"method": "r²SCAN+rVV10", "program": "dft", "energy_above_hull_meV_per_atom": 42, "magnetic_order": "antiferromagnetic"}, "notes_on_the_results": {"notes": ["At Sn the calculation gives a contact hyperfine field of zero.", "By Löwdin's projections, Sn's valence shell holds 1.40 s and 2.22 p electrons, of which the p orbital along the axis of Vzz holds 0.73 electrons, and the two across it 0.75 each on average. These counts move charge from anions to cations, so they compare only between sites with like neighbours, and to about 0.03 electron. In our tests an imbalance of under 0.2 electron followed the gradient poorly. In a few test crystals an s electron was worth about +3.6 mm/s of shift, and a p electron −0.4.", "The remaining notes are on the crystal's structure and ground state.", "The ground state's band edges weren't searched for again with spin–orbit coupling, so its gap with that may be too wide."]}, "run_times": {"this_property": ["r²SCAN+rVV10 single point with electric field gradients (32 atoms, 48 k-points, spin-polarised): 5.7 min on 16 vCPUs (AMD EPYC).", "r²SCAN+rVV10 single point (32 atoms, 48 k-points, spin-polarised): 8.2 min on 16 vCPUs (AMD EPYC).", "Together these used 3.7 vCPU-hours."]}}